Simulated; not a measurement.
{"formula": "HoMnO3", "space_group": "P6_3cm", "property": "relaxed structure and ground state", "method": {"name": "BLYP", "program": "our DFT code", "in_general": "The crystal is relaxed with density functional theory in our DFT code, a plane-wave PAW code, using BLYP, a GGA functional, with spin. DFT starts from a learned potential's guess (PET-MAD or PET-OMat) where that lies near the starting structure, and from the starting structure too where the guess goes far. A few collinear magnetic orders are tried wherever a moment survives, and the relaxation keeps the starting symmetry unless such an order lowers it. All this is at 0 K, for perfectly ordered crystals, without zero-point energy, spin–orbit coupling, a Hubbard U or long-range dispersion forces.", "caveats": ["Holding 4f in the core can leave false steps in formation energy against La and Lu, which keep it in the valence. We haven't measured them in BLYP. A frozen 4f shell overstates the lanthanides' contraction. In our r²SCAN tests against measured cells, insulators' volumes were typically 2% too large with Pr or Nd and 1 to 2% too small with Dy to Tm, against 0.5% too large with Y, La or Lu.", "Our PAW files hold the 4f electrons of Ho in the core, as those of a trivalent ion, so its 4f moments and levels are left out unless a method treats that shell by name."]}, "notes": ["Ho is calculated as trivalent, with its 4f electrons held in the core, so their moment and levels are left out. Its PAW file is pslibrary's, regenerated by Quantum ESPRESSO 7.5's atomic code with an added f projector that was set by agreement with VASP.", "Holding 4f in the core can leave false steps in formation energy against La and Lu, which keep it in the valence. We haven't measured them in BLYP. A frozen 4f shell overstates the lanthanides' contraction. In our r²SCAN tests against measured cells, insulators' volumes were typically 2% too large with Pr or Nd and 1 to 2% too small with Dy to Tm, against 0.5% too large with Y, La or Lu."], "values": {"volume_Å3_per_atom": 12.82, "density_g_per_cm3": 6.94, "formation_energy_eV_per_atom": -2.833, "band_gap_eV": 0.67, "least_direct_gap_eV": 0.69, "magnetic_order_without_4f_moments": "antiferromagnetic", "net_spin_moment_without_4f_moments_μB_per_formula_unit": 0.0, "largest_atomic_spin_moment_without_4f_moments_μB": 3.07}, "structure": {"cell": {"a": 6.193, "c": 11.576}, "sites": [["Ho", "2a", 0, 0, 0], ["Ho", "4b", "1/3", "2/3", 0.0458], ["Mn", "6c", 0.3339, 0, 0.2762], ["O", "2a", 0, 0, 0.2997], ["O", "4b", "1/3", "2/3", 0.2563], ["O", "6c", 0.3065, 0, 0.1128], ["O", "6c", 0.3598, 0, 0.439]], "relaxed_in": "BLYP", "starting_structure": "a measured one from the Crystallography Open Database", "before_relaxation": {"space_group": "P6_3cm", "cell": {"a": 6.141, "c": 11.412}, "sites": [["Ho", "2a", 0, 0, 0], ["Ho", "4b", "1/3", "2/3", 0.0425], ["Mn", "6c", 0.3224, 0, 0.2731], ["O", "2a", 0, 0, 0.2968], ["O", "4b", "1/3", "2/3", 0.2561], ["O", "6c", 0.3054, 0, 0.1131], ["O", "6c", 0.3567, 0, 0.4405]]}}, "measured": ["Measured at an unlisted temperature: a = 6.141 Å and c = 11.412 Å (Muñoz et al., Chemistry of Materials 13, 1497, 2001; COD 4002323). The relaxed volume is 3.2% larger. In the measured cell, the relaxed fractional coordinates put every atom within 0.08 Å of its measured place."], "notes_on_the_results": {"notes": ["Relaxed HoMnO₃: space group P6_3cm, 30 atoms in the primitive cell, 12.82 Å³ per atom, 6.94 g/cm³", "Neighbours: Ho1 and Ho2 have 7 O at 2.29 to 2.44 Å. Mn has 5 O at 1.89 to 2.09 Å [MnO₅ trigonal bipyramid]. O1 and O2 have 3 Mn at 2.08 to 2.09 Å and 1 Ho at 2.32 to 2.44 Å. O3 and O4 have 1 Mn at 1.89 to 1.90 Å and 3 Ho at 2.29 to 2.34 Å. The shortest Ho–Mn distance is 3.31 Å, Mn–Mn 3.57 Å and Ho–Ho 3.58 Å.", "Formation energy: −2.833 eV per atom, from hcp Ho (space group P6_3/mmc), α-Mn (space group I-43m, taken as ferrimagnetic, unlike the real metal) and O₂ molecules.", "Magnetism: undecided, since the lowest states are too close to rank with confidence. One has a net moment of 1.3 μB per formula unit, and the results here are for another, which is antiferromagnetic, with no net moment. Spins are opposed in 2/3 of the Mn–Mn pairs at 3.58 Å. The moments within atomic spheres, whose radii are about 0.4 of each atom's shortest bond and so grow with it, are Mn ±3.07 and ±2.97; O1 ±0.03; O2 ±0.03; O3 ±0.03; O4 ±0.04 μB. Ho's 4f moment is left out, since its 4f electrons are held in the core.", "No state is clearly lower than this one, of those found from 13 collinear starts. On the structure relaxed from parallel spins, rougher runs with fewer k-points give the states these energies in meV per Mn, by the share of Mn–Mn pairs that are opposed: this order (2/3 at 3.60 Å and 5/9 at 6.13 Å), −65; 2/3 at 3.60 Å and 4/9 at 6.13 Å, −65; 2/3 at 3.60 Å and 2/3 at 6.13 Å, −61; 4/9 at 3.60 Å and 2/9 at 6.13 Å, −41; parallel, 0. With each relaxed and with the full k-points, this state lies 69 meV per Mn below parallel spins. The list leaves out further states, from −41 up. In the list, the state at 0 is a metal.", "Band gap (BLYP): 0.67 eV, indirect, from L to Γ. The least direct gap is 0.69 eV, at Γ."]}, "run_times": {"this_calculation": ["The learned potential PET-OMat, first guess at the structure, which DFT may not use (30 atoms): 8 s on 4 vCPUs (AMD EPYC).", "Our DFT code, BLYP single point, 5 runs (30 atoms, spin-polarised): from 34 s (32 k-points) to 51 s (100 k-points, light settings) on 4 vCPUs (AMD EPYC), summing to 3.6 min.", "Our DFT code, BLYP single point, 16 runs (spin-polarised): from 14 s (30 atoms, 75 k-points, light settings) to 2.4 min (60 atoms, 54 k-points, light settings) on 16 vCPUs, summing to 16 min.", "Our DFT code, BLYP relaxation, 4 runs (spin-polarised): from 3.0 min (30 atoms, 75 k-points, 6 steps) to 13 min (60 atoms, 24 k-points, 9 steps) on 16 vCPUs, summing to 25 min.", "Our DFT code, BLYP single point with band energies, 2 runs (30 atoms, 144 k-points, spin-polarised): 2.8 min (bands at 51 k-points) and 3.6 min (bands at 208 k-points) on 16 vCPUs (AMD EPYC).", "Together these used 13 vCPU-hours."]}}